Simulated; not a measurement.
{"subject": "a clean grain boundary", "material": "Rh (fcc)", "boundary": "Σ13 (510)[001] symmetric tilt boundary", "method": "Plane-wave PAW DFT in our DFT code, at 0 K, without vibrations or spin–orbit coupling. The cell is a periodic bicrystal of 64 atoms, with two equivalent boundaries about 12 Å apart. r²SCAN relaxed its atoms (to 0.01 eV/Å, from a shaken start in place of the program's test for saddles) and its third vector, with the other two held at r²SCAN's bulk lattice. The boundary's energy is the bicrystal's excess over the perfect crystal, on the same k-points in the plane. The work of separation is the energy to part one boundary into two faces in the same repeat, so it has no plastic work and no larger reconstruction. The faces are as the cut leaves them, and may keep part of the boundary. r²SCAN relaxed the faces on a coarser mesh, and their energy is on the bicrystal's. The values in PBEsol and RPBE are single points on r²SCAN's structures, scaled evenly to each method's own bulk volume. The bicrystal's mesh has 96 k-points, a Gaussian smearing of 0.15 eV is extrapolated to none, and the smooth cutoff's middle is 450 eV in r²SCAN, 450 eV in PBEsol and 450 eV in RPBE. The search for lower electronic states was on for these energies.", "search": "Potentials only proposed the structures. 721 trials, many with annealing, varied the grains' slide and the boundary's number of atoms, in repeats of up to 2 coincidence cells. Most ran on the learned potential NEP89, and the learned potential PET-MAD ranked the best. The first two searches, which were independent, ended on the same energy. r²SCAN relaxed 6 candidates, and this is the lowest that ended soundly, or the simplest within 0.003 J/m² plus 0.7% of it. The cut is the weakest that the potential found among 50 flat and wavy ones.", "lab_check": "This sort missed its lab check, of clean boundaries in metals. The median of three of our higher-energy boundaries stood for a polycrystal. The energies were measured hot, and ours are at 0 K. Works of separation are unchecked.", "our_tests": "These are of samples from all our crystals. Of 62 boundaries searched again, about three times as long and from other seeds, 4 fell by 3 to 5% in energy and no other by over 1%. In 30, grains 1.7 times as thick changed the energy by 1.3% on average (at most 6.5%), and the excess volume by 0.03 Å (10% of its mean). Relaxing 13 again, with no symmetry and the program's own tolerances and test for saddles, left 12 within 0.5%, while one grain of the other transformed. On six, VASP's r²SCAN was within 3% of our DFT code's in the work of separation, and in the energy within 4%, or 0.003 J/m² for a twin of 0.02.", "geometry": {"relation": "The upper grain is the lower one turned by 180° about the boundary's normal.", "disorientation_deg": 22.6, "lower_grain's_directions": {"x": "[001]", "y": "[1-50]"}, "r²SCAN_lattice_constants_A": [3.801, 3.801, 3.801], "in_series": ["symmetric tilt about [001], at 22.6° (the tilt angle, which is 0° on (100))"]}, "boundary_energy_J_m2": {"r²SCAN": 1.587, "PBEsol": 1.761, "RPBE": 1.43}, "work_of_separation_J_m2": {"r²SCAN": 3.97, "PBEsol": 4.23, "RPBE": 3.08}, "agreement": "The methods agree on the sign of the boundary's energy, and span 21% of r²SCAN's value. The methods agree on the sign of the work of separation, and span 29% of r²SCAN's value.", "r²SCAN_form": {"about": "A bond joins atoms within 3.24 Å. An atom is disturbed if its nearest shells, of twelve or more atoms, lie, as a root mean square, over a tenth of the shortest bond from their places in either grain. A hole's radius is the distance from its middle to the nearest nucleus. Counts are for one boundary.", "excess_volume_A3_per_A2": 0.33, "repeat_in_coincidence_cells": 1, "repeat's_area_A2": 36.8, "the_boundary's_plane_is": "a mirror", "disturbed_atoms_per_nm2": 24.4, "net_bonds_missing_per_nm2": 16.3, "bonds_cut_in_separation_per_nm2": 43.4, "shortest_distances_A": {"bicrystal": {"Rh–Rh": 2.28}, "bulk": {"Rh–Rh": 2.69}}, "roomiest_hole's_radius_A": {"bicrystal": 2.33, "bulk": 1.9}}, "r²SCAN_sites": {"about": "The 9 most disturbed of the boundary's unlike sites, and then the bulk's.", "columns": ["element", "height_over_the_boundary_A", "in_each_repeat", "bonds", "shortest_bond_A", "mean_bond_A", "voronoi_volume_A3", "bader_charge_e"], "rows": [["Rh", 1.14, 2, 9, 2.28, 2.61, 14.4, -0.01], ["Rh", 0.0, 1, 10, 2.56, 2.59, 13.3, -0.03], ["Rh", 1.31, 2, 10, 2.6, 2.67, 15.4, 0.0], ["Rh", 0.0, 1, 14, 2.71, 2.95, 17.3, 0.01], ["Rh", 0.0, 1, 12, 2.65, 2.74, 14.6, -0.01], ["Rh", 1.7, 2, 11, 2.57, 2.68, 14.4, 0.0], ["Rh", 2.33, 2, 12, 2.54, 2.74, 14.4, 0.0], ["Rh", 1.98, 2, 12, 2.56, 2.72, 14.1, 0.0], ["Rh", 2.8, 2, 12, 2.55, 2.7, 13.8, -0.01], ["Rh", "bulk", null, 12, 2.69, 2.69, 13.7, 0.0]]}, "r²SCAN_other_forms": [{"repeat_in_coincidence_cells": 2, "boundary_energy_J_m2": 1.675, "excess_volume_A3_per_A2": 0.29}, {"repeat_in_coincidence_cells": 2, "boundary_energy_J_m2": 1.732, "excess_volume_A3_per_A2": 0.35}], "r²SCAN_structure": {"about": "The relaxed bicrystal, in Cartesian Å. One boundary lies at z = 12.26, and the other at about 0.", "cell": [[3.801, 0.0, 0.0], [0.0, 9.69, 0.0], [0.0, 0.0, 24.518]], "atoms": ["Rh 0.00 7.51 0.00", "Rh 1.90 5.66 0.00", "Rh 0.00 3.73 0.00", "Rh 1.90 1.89 1.14", "Rh 0.00 0.07 1.31", "Rh 1.90 7.85 1.70", "Rh 0.00 5.89 1.98", "Rh 1.90 4.13 2.33", "Rh 0.00 2.26 2.80", "Rh 1.90 0.34 3.19", "Rh 0.00 8.17 3.53", "Rh 1.90 6.32 3.88", "Rh 0.00 4.47 4.25", "Rh 1.90 2.63 4.63", "Rh 0.00 0.74 5.02", "Rh 1.90 8.55 5.41", "Rh 0.00 6.71 5.74", "Rh 1.90 4.84 6.13", "Rh 0.00 2.98 6.52", "Rh 1.90 1.14 6.85", "Rh 0.00 8.95 7.24", "Rh 1.90 7.06 7.63", "Rh 0.00 5.22 8.00", "Rh 1.90 3.37 8.38", "Rh 0.00 1.52 8.73", "Rh 1.90 9.35 9.07", "Rh 0.00 7.43 9.46", "Rh 1.90 5.56 9.93", "Rh 0.00 3.80 10.28", "Rh 1.90 1.84 10.56", "Rh 0.00 9.62 10.95", "Rh 1.90 7.80 11.12", "Rh 0.00 2.18 12.26", "Rh 1.90 4.03 12.26", "Rh 0.00 5.96 12.26", "Rh 1.90 7.80 13.40", "Rh 0.00 9.62 13.57", "Rh 1.90 1.84 13.96", "Rh 0.00 3.80 14.24", "Rh 1.90 5.56 14.59", "Rh 0.00 7.43 15.06", "Rh 1.90 9.35 15.45", "Rh 0.00 1.52 15.79", "Rh 1.90 3.37 16.14", "Rh 0.00 5.22 16.51", "Rh 1.90 7.06 16.89", "Rh 0.00 8.95 17.28", "Rh 1.90 1.14 17.67", "Rh 0.00 2.98 18.00", "Rh 1.90 4.84 18.39", "Rh 0.00 6.71 18.78", "Rh 1.90 8.55 19.11", "Rh 0.00 0.74 19.50", "Rh 1.90 2.63 19.89", "Rh 0.00 4.47 20.26", "Rh 1.90 6.32 20.64", "Rh 0.00 8.17 20.99", "Rh 1.90 0.34 21.33", "Rh 0.00 2.26 21.72", "Rh 1.90 4.13 22.19", "Rh 0.00 5.89 22.54", "Rh 1.90 7.85 22.82", "Rh 0.00 0.07 23.21", "Rh 1.90 1.89 23.38"]}, "notes_on_the_results": {"doubts": ["In r²SCAN the cleaved cell is spin-polarised."]}, "run_times": ["search for the boundary's low forms, on the learned potential NEP89 (in LAMMPS) and the learned potential PET-MAD, 2 runs: 340 to 467 s each on 16 vCPUs (AMD EPYC).", "r²SCAN relaxation of the bulk, in our DFT code (1 atoms): 15 s on 16 vCPUs (AMD EPYC).", "r²SCAN relaxation of one form of the boundary, with single points of it and of the perfect crystal, in our DFT code, 6 runs (64 to 128 atoms): 177 to 674 s each on 16 vCPUs (AMD EPYC).", "r²SCAN single points of the bicrystal and the perfect crystal, in our DFT code (64 atoms): 862 s on 16 vCPUs (AMD EPYC).", "search for the weakest cut, on the learned potential PET-MAD (64 atoms): 87 s on 16 vCPUs (AMD EPYC).", "r²SCAN relaxation and single point of the cleaved cell, in our DFT code (64 atoms): 2,184 s on 16 vCPUs (AMD EPYC).", "PBEsol relaxation of the bulk, in our DFT code (1 atoms): 12 s on 16 vCPUs (AMD EPYC).", "PBEsol single points of the bicrystal and the perfect crystal, in our DFT code (64 atoms): 374 s on 16 vCPUs (AMD EPYC).", "PBEsol single point of the cleaved cell, in our DFT code (64 atoms): 374 s on 16 vCPUs (AMD EPYC).", "RPBE relaxation of the bulk, in our DFT code (1 atoms): 13 s on 16 vCPUs (AMD EPYC).", "RPBE single points of the bicrystal and the perfect crystal, in our DFT code (64 atoms): 394 s on 16 vCPUs (AMD EPYC).", "RPBE single point of the cleaved cell, in our DFT code (64 atoms): 404 s on 16 vCPUs (AMD EPYC).", "r²SCAN single points of the bicrystal and the perfect crystal, in our DFT code, 2 runs (126 to 128 atoms): 1,706 to 2,271 s each on 32 vCPUs (AMD EPYC)."]}